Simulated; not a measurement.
{"series": "The residual resistivity of NiAl (CsCl type) with Hf on sites of Al", "what_changes": "their number", "about": "These values are gathered from the members' own records, and the series may have further members that aren't given here. A pair of members is compared in the methods that have both. The methods disagree on it if two put it in opposite orders, each by more than any stated margin, and it's otherwise too close to tell if one is within that margin. Signs are counted likewise. A percentage is null where the mean size is within the margin. Agreement between methods doesn't show that they're right.", "quantities": [{"quantity": "the residual resistivity, in µΩ·cm", "methods_and_checks": ["The Kubo–Greenwood formula on plane-wave DFT in VASP, with our own extrapolation from an added scattering rate η to none, in three random supercells of about 200 sites, with their atoms at rest after relaxations by a learned potential and then PBEsol. The cells' scatter leaves a value unsure by several per cent or more, in all the methods alike, so close members' order is unsure. We didn't calculate whether a crystal would hold so much disorder. We compared about 680 of our results with about 3 defects for each 100 sites, in PBEsol, with the dilute limit by another method and program, which they needn't match exactly. In hosts with ample carriers, about 530 defects with no spin gave a median of 0.99 times that limit, with four fifths between 0.78 and 1.22 times, and all between 0.3 and 2.5. Another 70 weak scatterers, whose limit is under 5 µΩ·cm, gave 0.8 to 2.3 times, and 34 that were run with spin 0.2 to 1.9. In semimetals and other hosts with few carriers, 46 gave 0.1 to 3.3 times. That leaves out the cases that we call unresolved and ten whose guests lay in another place, and no larger amount was compared. The functionals share these errors, so their spread is no bound on them. This method narrowly passed its lab check on crystals. r²SCAN (or PBEsol, for three with moments) was off by a factor of 1.32 on average, where our limit for passing is 1.35, against the measured residual resistivities of 21 crystals with 2 to 26% of vacancies or solutes. It gave 0.6 to 1.3 times the measured value, but 3.5 times for one nitride whose perfect crystal is unstable. It put in the right order all ten pairs that differ only in amount, and whose measured values differ by over 20%. None had interstitials or exchanged atoms, and none was of NiAl, TiN, Ru, Mo, Rh or Ir."], "members": [{"member": "2.8 for each 100 of all its sites, which is 6% of its Al sites", "r²SCAN": 19.3, "PBEsol": 20.4, "LDA": 21.0}, {"member": "11.8 for each 100 of all its sites, which is 24% of its Al sites", "note": "A relaxation stopped early, with forces of up to 0.10 eV/Å and pressures of up to 0.4 GPa.", "r²SCAN": 74.4, "PBEsol": 75.0, "LDA": 75.9}], "agreement": {"margin": 2.0, "all methods": {"on_each_member's_sign": {"agree": 2, "disagree": 0}, "on_each_pair's_order": {"agree": 1, "disagree": 0}}, "PBEsol against r²SCAN": {"on_each_member's_sign": {"agree": 2, "disagree": 0}, "on_each_pair's_order": {"agree": 1, "disagree": 0}, "mean_difference": 0.85, "mean_absolute_difference_as_percent_of_the_mean_size": 1.8, "mean_absolute_difference_in_changes_between_members_as_percent_of_their_mean_size": 0.9}, "LDA against r²SCAN": {"on_each_member's_sign": {"agree": 2, "disagree": 0}, "on_each_pair's_order": {"agree": 1, "disagree": 0}, "mean_difference": 1.6, "mean_absolute_difference_as_percent_of_the_mean_size": 3.4, "mean_absolute_difference_in_changes_between_members_as_percent_of_their_mean_size": 0.4}}}]}